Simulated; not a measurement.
{"formula": "NaF", "space_group": "Fm-3m", "property": "an insulator's quasiparticle gap, as photoemission measures it", "method": {"name": "G₀W₀, starting from the crystal as relaxed in r²SCAN", "program": "dft", "settings": {"start": "r²SCAN"}, "as_run": ["G₀W₀ from r²SCAN, by the DFT code, on the structure that r²SCAN relaxed in the DFT code, with the screening's full dependence on frequency and without spin–orbit coupling or phonons."], "by_quantity": ["band gap, least direct gap: G₀W₀ from r²SCAN"], "in_general": "One step of many-body perturbation theory corrects a starting functional's band edges for screened exchange and correlation. Excitons, phonons and spin–orbit coupling, which usually lower absorption edges, are left out. Started from r²SCAN it averaged 0.1 eV above 24 simple solids' measured gaps, and started from HSE06 0.3, scattering by 0.2. From r²SCAN, shallow filled d levels left gaps too narrow, by 1.4 eV in CuCl and 0.5 in ZnO, probably partly because our basis is incomplete. The DFT code calculates the quasiparticle levels. Our own scripts extrapolate them in plane waves and k-points, interpolate the corrections onto the crystal's denser bands, and for heavy atoms may estimate spin–orbit coupling from its effect in r²SCAN.", "caveats": ["Leaving out phonons usually makes such a gap too wide, but G₀W₀ itself can fall short here, and the two errors then partly cancel: against measured gaps with the phonons' narrowing removed, G₀W₀ from r²SCAN was 0.3 eV too narrow in MgO and 0.9 in LiF."]}, "notes": ["G₀W₀ from r²SCAN, by the DFT code, on the structure that r²SCAN relaxed in the DFT code, with the screening's full dependence on frequency and without spin–orbit coupling or phonons.", "Leaving out phonons usually makes such a gap too wide, but G₀W₀ itself can fall short here, and the two errors then partly cancel: against measured gaps with the phonons' narrowing removed, G₀W₀ from r²SCAN was 0.3 eV too narrow in MgO and 0.9 in LiF."], "values": {"band_gap_by_G₀W₀_from_r²SCAN_in_eV": 11.82, "least_direct_gap_by_G₀W₀_from_r²SCAN_in_eV": 11.82, "excess_of_the_least_direct_gap_over_the_band_gap_by_G₀W₀_from_r²SCAN_in_eV": 0}, "structure": {"cell": {"a": 4.594}, "sites": [["Na", "4a", 0, 0, 0], ["F", "4b", 0.5, 0.5, 0.5]], "relaxed_in": "r²SCAN", "starting_structure": "a measured one from the Crystallography Open Database"}, "notes_on_the_results": {"notes": ["Band gap by G₀W₀: 11.82 eV, direct, at Γ. Other k-points, in another valley or along a flat band, lie so near an edge in energy that whether the gap is direct is too close to tell. Taken at face value, the valence band is 0.04 eV lower at a point near k = (0.15, 0.15, 0) than at Γ. Here k is in the reciprocal axes of the conventional cell.", "In r²SCAN, G₀W₀'s two edge states lie 7.28 eV apart. With bare exact exchange in place of r²SCAN's exchange and correlation they would lie 18.6 eV apart, so screening takes back 6.8 eV. The quasiparticles' weights Z are 0.82 at the top and 0.91 at the bottom.", "Convergence: 512 k-points, with the screening and the empty bands cut off at 100 eV, give an unconverged 11.02 eV. Extrapolating the mesh, from 128 and 512 points, changes that by −0.01 eV. Extrapolating the basis, by runs with harder PAW files and cutoffs of up to 600 eV on a coarser mesh, changes it by +0.81 eV. The numerical error is about ±0.09 eV, mostly from the basis."], "on_the_method": {"caveats": ["The numerical error is about ±0.09 eV, mostly from the basis."], "uncertainty_of_the_calculation": {"band gap": "0.09 eV"}}}, "run_times": {"this_calculation": ["G₀W₀@r²SCAN quasiparticle energies with their ground state, 6 runs (2 atoms): from 1 s (16 k-points, 63 bands, 100 eV screening cutoff) to 40 s (16 k-points, 817 bands, 600 eV screening cutoff) on 4 vCPUs (Intel Xeon), summing to 92 s.", "r²SCAN single point with band energies (2 atoms, 7×7×7 k-mesh, bands at 25 k-points): 1 s on 4 vCPUs (Intel Xeon).", "Together these used 6.2 vCPU-minutes."]}}